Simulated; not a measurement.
{"material": "NiIn", "structure_type": "space group P6/mmm", "space_group": "P6/mmm (191)", "method": "Plane-wave PAW DFT, on a perfect, fully ordered crystal. r²SCAN, PBEsol and RPBE each relaxed it at 0 K within its space group, and searched its primitive cell for a lower electronic or magnetic state. Each keeps its own lattice. The main method is r²SCAN, whose lattice and moments any further method takes, with no such search. Spin–orbit coupling is left out unless it's named. The linearised Boltzmann equation was solved with harmonic phonons and their couplings from density-functional perturbation theory. It leaves out thermal expansion, anharmonicity, defects, and scattering by other electrons or by spins. A mean resistivity is that of the mean conductivity. A mean free path is the Fermi surface's ρλ over the resistivity, unless it's weighted by the current.", "lab_check": "This method missed its lab check. At room temperature the main method differed from the measured phonon-limited resistivities of 10 compounds by a factor of 1.6 on average (7 too low). Studies of one compound can differ by 70%. It differed from 16 less certain values, most of which include defects' resistance, by a factor of 1.9 on average (15 too low).", "conventional_cell_by_method": {"r²SCAN": {"a_A": 5.2185, "c_A": 4.3316}, "PBEsol": {"a_A": 5.1931, "c_A": 4.3103}, "RPBE": {"a_A": 5.3384, "c_A": 4.4319}}, "primitive_cell_in_r²SCAN": {"vectors_A": [[5.2185, 0.0, 0.0], [-2.6093, 4.5194, 0.0], [0.0, 0.0, 4.3316]], "fractional_sites": [["Ni", 0.5, 0.0, 0.0], ["Ni", 0.0, 0.5, 0.0], ["Ni", 0.5, 0.5, 0.0], ["In", 0.0, 0.0, 0.0], ["In", 0.3333, 0.6667, 0.5], ["In", 0.6667, 0.3333, 0.5]]}, "by_method": {"r²SCAN": {"resistivity_uohm_cm": {"295 K": {"along a": 24.6, "along c": 3.46, "mean": 8.09}, "373 K": {"along a": 31.6, "along c": 4.45, "mean": 10.4}, "673 K": {"along a": 58.6, "along c": 8.41, "mean": 19.6}}, "at_295_K": {"mean_free_path_nm": {"along a": 13.3, "along c": 17.6}, "current_weighted_mean_free_path_nm": {"along a": 16.2, "along c": 18.9}}, "on_the_0_K_Fermi_surface": {"electron_phonon_coupling": 0.182, "transport_coupling": {"along a": 0.201, "along c": 0.192}, "log_mean_phonon_meV": 15.3, "squared_plasma_energy_eV2": {"along a": 8.86, "along c": 62.4}}}, "PBEsol": {"resistivity_uohm_cm": {"295 K": {"along a": 23.1, "along c": 3.41, "mean": 7.89}, "373 K": {"along a": 29.6, "along c": 4.4, "mean": 10.2}, "673 K": {"along a": 54.5, "along c": 8.35, "mean": 19.2}}, "at_295_K": {"mean_free_path_nm": {"along a": 13.1, "along c": 17.7}, "current_weighted_mean_free_path_nm": {"along a": 16.0, "along c": 19.0}}, "on_the_0_K_Fermi_surface": {"electron_phonon_coupling": 0.177, "transport_coupling": {"along a": 0.192, "along c": 0.182}, "log_mean_phonon_meV": 15.2, "squared_plasma_energy_eV2": {"along a": 9.04, "along c": 60.0}}}, "RPBE": {"resistivity_uohm_cm": {"295 K": {"along a": 29.8, "along c": 4.37, "mean": 10.1}, "373 K": {"along a": 38.2, "along c": 5.64, "mean": 13.1}, "673 K": {"along a": 70.1, "along c": 10.7, "mean": 24.6}}, "at_295_K": {"mean_free_path_nm": {"along a": 10.9, "along c": 14.5}, "current_weighted_mean_free_path_nm": {"along a": 13.4, "along c": 15.7}}, "on_the_0_K_Fermi_surface": {"electron_phonon_coupling": 0.204, "transport_coupling": {"along a": 0.218, "along c": 0.207}, "log_mean_phonon_meV": 13.8, "squared_plasma_energy_eV2": {"along a": 7.93, "along c": 53.8}}}, "r²SCAN with spin–orbit coupling": {"resistivity_uohm_cm": {"295 K": {"along a": 25.5, "along c": 3.55, "mean": 8.33}, "373 K": {"along a": 32.8, "along c": 4.58, "mean": 10.7}, "673 K": {"along a": 60.8, "along c": 8.65, "mean": 20.2}}, "at_295_K": {"mean_free_path_nm": {"along a": 13.0, "along c": 17.1}, "current_weighted_mean_free_path_nm": {"along a": 15.9, "along c": 18.5}}, "on_the_0_K_Fermi_surface": {"electron_phonon_coupling": 0.184, "transport_coupling": {"along a": 0.201, "along c": 0.192}, "log_mean_phonon_meV": 15.3, "squared_plasma_energy_eV2": {"along a": 8.53, "along c": 61.0}}}}, "mean_resistivity_at_295_K": {"range_across_methods_as_percent_of_their_mean": 26.0, "over_copper's_in_the_same_functional": {"r²SCAN": 4.88, "PBEsol": 4.86, "RPBE": 5.43, "r²SCAN with spin–orbit coupling": 5.03}}, "convergence_in_r²SCAN_at_295_K": {"meshes": {"electrons": [12, 12, 15], "phonons": [3, 3, 3], "scattering": [12, 12, 16]}, "compared_with": "only a scattering mesh of half the divisions", "largest_change_of_the_resistivity_along_an_axis_percent": 0.1}, "run_times": ["r²SCAN relaxation of the crystal, with a search for lower electronic states, in the DFT code (6 atoms): 85 s on 32 vCPUs (AMD EPYC 9755).", "PBEsol relaxation of the crystal, with a search for lower electronic states, in the DFT code (6 atoms): 50 s on 32 vCPUs (AMD EPYC 9755).", "RPBE relaxation of the crystal, with a search for lower electronic states, in the DFT code (6 atoms): 34 s on 32 vCPUs (AMD EPYC).", "r²SCAN phonons and phonon-limited resistivity, in the DFT code, 2 runs (6 atoms): 139 to 210 s each on one H100.", "PBEsol phonons and phonon-limited resistivity, in the DFT code, 2 runs (6 atoms): 110 to 151 s each on one H100.", "RPBE phonons and phonon-limited resistivity, in the DFT code, 2 runs (6 atoms): 112 to 209 s each on one H100.", "r²SCAN with spin–orbit coupling phonons and phonon-limited resistivity, in the DFT code, 2 runs (6 atoms): 351 to 515 s each on one H100."]}